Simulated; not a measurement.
{"step": "SiH3CH3* → CH3* + SiH3*", "covered_by": "Br*, 12 in the cell, or 8.8 a nm²", "face": "C54-TiSi₂(111)", "about": "Part of a network of reactions for the thermal atomic layer deposition of TiSi2 on itself. The slab was cut from the crystal at rev-vdW-DF2's lattice (a = 4.805, b = 8.267, c = 8.541 Å), and is 6.9 Å thick, with its lowest 42% of atoms held and Si outermost. In rev-vdW-DF2 it had the lowest surface energy of 26 endings of 9 low-index faces that aren't polar, each in its smallest cell, at chemical potentials midway between those of the film's equilibria with its two neighbouring solids. In rev-vdW-DF2's tests of this slab with Cl, CO and an adatom, a finer k-mesh than the energies' moved an energy of adsorption by up to 0.01 eV (1.1%), a wider cell (where the site was the same) by 0.006 eV (0.5%), and more held layers by 0.04 eV (3.5%), where the percentages are of those energies' mean size. The film is taken to be this form of the crystal, though it may grow in another, or be amorphous.", "method": "Plane-wave PAW DFT in our DFT code. rev-vdW-DF2 made the structures and vibrations, from starts that learned potentials proposed, and r²SCAN+rVV10, optB88-vdW and RPBE are single points on those structures. optB88-vdW is close kin to rev-vdW-DF2, so their agreement shows little. RPBE has no dispersion, so it binds large fragments too weakly, to the slab and to each other. A star marks what is adsorbed. Energies are electronic, with no zero-point energy unless they say so. PET-MAD ran with D3 dispersion. The slab is Ti24Si48, with its lowest 30 atoms held, in a cell of 1.36 nm² by 25 Å, with a dipole correction. Its k-mesh is 2×2 shifted for structures and 3×3 for energies, which are extrapolated from a Gaussian smearing of 0.2 eV. Each energy had a search for lower electronic states. rev-vdW-DF2's also tested for a magnet, and the other methods have spin only where it found one. In a bond or a structure the slab's atoms are marked (s) and the layer's (l), and z is from the slab's highest atom under the layer alone. Atoms count as bonded within 1.22 times the sum of their covalent radii plus 0.1 Å, and hollows of different stacking aren't told apart. Wavenumbers are with the slab held still, so by the reduced mass the stretch of a bond to one of its atoms is too low, by up to about half where that atom is much the lighter. The layer is held still too, so the stretch of a heavy atom's bond to one of its light atoms can be several times too low. The layer's copies are spectators, and whatever the equation names is added to them. Every structure has that same count, which stay whole on the slab but are arranged anew, and its energy is taken against the layer alone, as its own search arranged it, which needn't be the lowest way. What is added can squeeze the spectators into the rest of a small cell, which can cost more than on a wide face at this coverage. Only a metal atom that is added, bare or in a complex, may bond to spectators, and not if one of its ligands is their like. Any other bond to one counts as another species, and so as another step. Whether such a layer would form, or last at a process's temperature, isn't tested here. Each reactant and product is at its lowest found, in a cell of its own with the whole layer. But SiH3CH3* was sought by landing the free molecule, so a lower form may lie behind a barrier. A path may pass through such a form, and the values still count from the given one.", "the_layer_alone_in_rev-vdW-DF2": {"copies_by_their_bonds": {"Br to 1 Si and 1 Ti": 5, "Br to 1 Si": 4, "Br to 1 Si and 2 Ti": 2, "Br to 2 Si and 1 Ti": 1}, "it_rebuilds_the_face": "It moves atoms of the slab by up to about 1.8 Å."}, "search": "The learned potential PET-MAD began 36 scans and 80 guesses with the bonds half made, tried tops in 144 further arrangements of the spectators, and refined the lowest. DFT tried 1 of its lowest paths, and a lower one may exist. Moves between sites, of the spectators too, are taken to be faster than the step.", "known_errors": ["Against 15 barriers of small molecules on Ru, Rh, Ir and NiAl, derived from measurements (three are those of functionals that match molecular beams, one of them RPBE), the mean absolute error was 0.41 eV (46% of the mean size) in rev-vdW-DF2, 0.50 (55%) in r²SCAN+rVV10, 0.35 (39%) in optB88-vdW and 0.16 (18%) in RPBE. On average rev-vdW-DF2 put the 7 from the gas 0.56 eV (77%) too low, the 5 splittings on the surface 0.29 eV (31%) too low and the 3 recombinations 0.28 eV (22%) too high. In rev-vdW-DF2, 29 differences between them of over 0.2 eV (0.87 on average) were 58% off, and 86% had the right sign. So rev-vdW-DF2 missed our pass mark (0.2 eV and 25%, with differences under 50% off and 85% right in sign). RPBE met it. Trends between faces are barely tested. No measured case had a halogen, a precursor or a large ligand, or was on Mo or a silicide.", "That check is of clean faces. Among spectators only two values were checked, water's binding among O on Ru and CO's barrier to burning among O on Rh (with 0.44 of a layer, against the measured 0.5), and the mean absolute error was 0.18 eV (20% of the mean size) in rev-vdW-DF2, 0.33 (37%) in r²SCAN+rVV10, 0.18 (21%) in optB88-vdW and 0.27 (30%) in RPBE. These are too few for a pass.", "A lower arrangement may exist. A fragment that is no step's reactant has seldom had such a start.", "Of 161 random states and tops on covered faces, a search twice as long from another seed found one lower by over 0.1 eV for 29 (18%), by 1.12 eV at most, and only a higher one for 25. It found one for 1 of the 2 that had none.", "In 14 random cases with no spin in the narrower cells, VASP's r²SCAN+rVV10 gave the saddles' heights over their two ends within 0.008 eV of this program's on average (1.0% of their mean size), and 0.04 eV at worst."], "outcome": "On the lowest proposed path DFT couldn't converge this step's saddle, so the barrier is only an estimate, which may be too high or too low. The top is no stationary point: DFT relaxed it with its reacting coordinates held where PET-MAD's path was highest, and with springs on any other bond within the adsorbate that was about to part. ", "top_above_the_reactants_eV": {"clean": {"rev-vdW-DF2": 0.81, "r²SCAN+rVV10": 0.81, "optB88-vdW": 0.89, "RPBE": 0.86}}, "top_above_the_free_molecule_eV": {"clean": {"rev-vdW-DF2": 0.38, "r²SCAN+rVV10": 0.36, "optB88-vdW": 0.47, "RPBE": 1.05}}, "top_above_the_products_eV": {"clean": {"rev-vdW-DF2": 0.74, "r²SCAN+rVV10": 0.78, "optB88-vdW": 0.76, "RPBE": 0.7}}, "reaction_energy_eV": {"covered": {"rev-vdW-DF2": 0.63, "r²SCAN+rVV10": 0.76, "optB88-vdW": 0.79, "RPBE": 1.63, "range": "1.00 eV, 105% of their mean size (0.16 eV without RPBE)", "signs": "agree"}, "clean": {"rev-vdW-DF2": 0.06, "r²SCAN+rVV10": 0.03, "optB88-vdW": 0.14, "RPBE": 0.16}}, "in_rev-vdW-DF2": {"apart": {"SiH3CH3*": "it lies clear of the slab", "CH3*": "C to 1 Si", "SiH3*": "Si to 1 Si"}, "at_the_top": {"bonds_to_the_slab_Å": {"C1–Si(s)": [2.06], "Si5–Si(s)": [2.4], "Si5–Ti(s)": [2.66], "H7–Ti(s)": [1.81], "H7–Si(s)": [1.9]}, "own_bonds_Å": {"C1–H2": 1.1, "C1–H3": 1.1, "C1–H4": 1.1, "C1–Si5": 2.34, "Si5–H6": 1.49, "Si5–H7": 1.74, "Si5–H8": 1.47}, "bader_charge_e": -0.55, "bader_charges_e": {"C1": -0.69, "H2": 0.04, "H3": 0.07, "H4": 0.08, "Si5": 1.77, "H6": -0.62, "H7": -0.57, "H8": -0.62}, "work_function_eV": {"the_layer_alone": 5.2, "with_it": 5.04}, "wavenumbers_cm-1": "150 184 193 246 271 320 384 510 683 706 724 745 772 877 892 1230 1362 1390 1483 2155 2254 2909 2962 3023", "to_the_nearest_spectators_Å": ["H8–Br(l) 2.53", "H3–Br(l) 2.66", "Si5–Br(l) 3.09"]}}, "notes": ["SiH3CH3* is bound differently on the clean face (Si to 1 Ti; H to 1 Ti), so the two faces' values are of unlike states.", "In RPBE the reactant lies above the free molecule at this structure, so barriers and rates from that state mean little there."], "doubts": ["Some of these results are doubtful; see the notes after them."], "notes_on_the_results": {"doubts": ["In rev-vdW-DF2 1 of 6 starts of SiH3CH3* didn't stay as they were. The lowest of those moved an atom of the surface by 2.5 Å, 0.14 eV below the given state, which may be short-lived.", "CH3*, with the layer, moves an atom of the slab by about 2.2 Å, so it doesn't simply lie on the face as that was cut.", "In rev-vdW-DF2 2 of 4 starts of SiH3* didn't stay as they were. The lowest of those moved an atom of the surface by 2.7 Å, 0.30 eV below the given state, which may be short-lived.", "The top, with the layer, moves an atom of the slab by about 2.17 Å, so it doesn't simply lie on the face as that was cut.", "The layer itself may not last. In rev-vdW-DF2 a structure of it in which one of the slab's atoms left its site lay 0.65 eV lower, and was set aside."]}, "run_times": ["a search for a fragment's layers with the learned potential PET-MAD (96 atoms): 2,700 s on 16 vCPUs (AMD EPYC).", "anneals by molecular dynamics, and relaxations with a learned potential, and not DFT (84 atoms): 110 s on one shared H100.", "relaxations with a learned potential, and not DFT (84 atoms): 3 s on one shared H100.", "rev-vdW-DF2 relaxation of a slab in our DFT code, 5 runs (84 atoms): 79 to 137 s each on 16 vCPUs (AMD EPYC).", "rev-vdW-DF2 single point on a slab in our DFT code, with a search for lower electronic states, 4 runs (84 to 92 atoms): 20 to 773 s each on 16 vCPUs (AMD EPYC, Intel Xeon).", "a search for a fragment's poses with the learned potential PET-MAD (80 atoms): 201 s on 16 vCPUs (AMD EPYC).", "a search for a step's saddles with the learned potential PET-MAD, 2 runs (80 to 92 atoms): 1,254 to 2,314 s each on 16 vCPUs (AMD EPYC).", "a search for a fragment's poses among spectators with the learned potential PET-MAD (92 atoms): 1,407 s on 16 vCPUs (Intel Xeon).", "rev-vdW-DF2 search for a saddle and its ends in our DFT code, with the learned potential PET-MAD choosing the steps (92 atoms): 995 s on 16 vCPUs (AMD EPYC).", "r²SCAN+rVV10 single point on a slab in our DFT code, with a search for lower electronic states, 2 runs (84 to 92 atoms): 117 to 221 s each on 16 vCPUs (AMD EPYC, Intel Xeon).", "optB88-vdW single point on a slab in our DFT code, with a search for lower electronic states, 2 runs (84 to 92 atoms): 44 to 135 s each on 16 vCPUs (AMD EPYC, Intel Xeon).", "RPBE single point on a slab in our DFT code, with a search for lower electronic states, 2 runs (84 to 92 atoms): 32 to 41 s each on 16 vCPUs (AMD EPYC).", "rev-vdW-DF2 force constants of an adsorbate by finite differences in our DFT code, 2 runs (92 atoms): 285 to 519 s each on 16 vCPUs (AMD EPYC, Intel Xeon)."]}